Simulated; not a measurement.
{"film": "organosilicate glass (SiCOH) with one methyl group to each Si", "gas": "Xe", "method": "Plane-wave PAW DFT in VASP 6.6.1, at Γ, in fixed periodic cells with one neutral molecule or atom of the gas. The learned potential PET-MAD-S 1.6, with D3, proposed the sites and paths, and chose the optimiser's steps. Any structure here was then relaxed on r²SCAN+rVV10's own forces, with a cutoff of 400 eV and VASP's standard PAW datasets for most non-metals. Those settings also gave the vibrations, and leave multiple bonds such as N₂'s about 1% too long. Energies are single points at those structures, with more accurate datasets and a cutoff of 600 eV, in r²SCAN+rVV10, rev-vdW-DF2, PBE0-D3(BJ) and r²SCAN. The last lacks long-range dispersion, and any of them may prefer another site or path than the first's. Spin is assumed to be absent. Energies have no zero-point or thermal term, unless they say so.", "cells": "The film is modelled by 5 periodic cells, with no surface, which were chosen from 12 for a low energy and a wide gap. Each was built from chosen groups, with no dangling bond, by Wooten, Winer and Weaire's bond switching on our own rough springs, at a chosen 1.3 g/cm³, so its chemistry is assumed, and a deposited film has more defects. The learned potential PET-MAD-S 1.6 then relaxed each, with or without a brief anneal, and kept whichever of 70 or more local disturbances lowered it, and r²SCAN+rVV10 relaxed it to zero stress. This case tried 5 of them, with their atoms relaxed again in VASP.", "check_against_measurements": "This case has no verdict of its own. r²SCAN+rVV10's medians, with zero-point energy, were compared with measurements by marks that were set beforehand. For He, Ne, H₂, O₂, Ar and N₂ in plain, melt-quenched amorphous SiO₂ they're 0.07 eV from silica glass's heats of solution on average, and five bind too strongly. That passes the mark of 0.1 eV, but is 64% of their mean size, so it shows little more than that they're small. SiO₂ of ordinary density that was built by bond switching does the same.", "known_errors": "These are in r²SCAN+rVV10, with percentages of the values' mean size. A case's cells scatter by 0.12 eV (33%) on average, as a standard deviation, so a median of five is itself rough. In cells of 22 films, nearly all of light elements, eight k-points, relaxing at the final settings, or single points in a second code (our DFT code) each moved the value by at most 0.006 eV (under 2%) on average, as did eight copies of the cell with one molecule, in the learned potential. A harder search from another seed found a site more than 0.05 eV lower in 1 of 30 cells, by 0.38 eV (57% of that one).", "film_alone": {"atoms_in_a_cell": {"Si": 22, "C": 22, "O": 33, "H": 66}, "density_g_per_cm3": 1.49, "median_gap_at_Γ_eV": {"r²SCAN+rVV10": 5.89, "rev-vdW-DF2": 5.12, "PBE0-D3(BJ)": 7.6, "r²SCAN": 6.04}}, "definitions": "A cell's energy of solution is that of moving one molecule or atom from the vacuum to the lowest site found in that cell, and is negative where it binds. The gas has to stay whole, with no new covalent bond, though it may bind to a metal's ion, and H₂O, NH₃, HF and H₂ to any cation. The potential relaxed it from dozens of starts in each cell, and r²SCAN+rVV10 from the lowest few of those. A real film also has rare sites that cells so small lack, which could hold the first of a gas more tightly. The gas's vibrations are harmonic, with the film held. One whose force constant is negative or under 0.05 eV/Å² is listed as soft, and is raised to that wherever it's used. The film's strain energy is that of its atoms as they stand, with the gas taken away, minus the relaxed film's. Two of the film's atoms count as bonded up to 0.33 Å beyond their covalent radii's sum, but not a metal to a metal, Si or Ge, nor two cations that only share an edge. A bond is listed as broken or made only if their distance also changes by more than 0.5 Å.", "cells_with_a_value": 5, "median_energy_of_solution_eV": {"r²SCAN+rVV10": -0.18, "rev-vdW-DF2": -0.1, "PBE0-D3(BJ)": -0.19, "r²SCAN": 0.15}, "methods_with_dispersion_agree": {"on_the_sign": true, "spread_eV": 0.09, "as_a_percent_of_r²SCAN+rVV10's": 50}, "r²SCAN+rVV10's_median_with_the_gas's_zero-point_energy_eV": -0.18, "by_cell": {"cell 1": {"energy_above_the_free_gas_eV": {"r²SCAN+rVV10": -0.15, "rev-vdW-DF2": -0.08, "PBE0-D3(BJ)": -0.17, "r²SCAN": 0.18}, "r²SCAN+rVV10": {"zero-point_energy_above_the_free_gas's_eV": 0.01, "gas's_wavenumbers_per_cm": [50, 50, 70], "nearest_contacts_Å": "Xe···H 2.84, Xe···H 2.90, Xe···H 2.96, Xe···H 3.17, Xe···H 3.24, Xe···H 3.36", "gas's_Bader_charge": 0.04, "from_its_centre_to_the_untouched_film's_nearest_atom_Å": 2.66, "film's_largest_move_Å": "H 0.52", "film's_strain_energy_eV": 0.09, "film's_bonds_changed": "none", "film's_atoms_within_4_Å_of_that_centre": "H -2.75 0.56 -0.41; H -1.09 1.89 1.91; H 0.14 -1.87 2.30; H -1.59 -2.29 -1.51; H -0.93 1.52 -2.71; H 0.77 0.71 3.20; O 2.74 -1.36 -1.43; O 2.96 1.25 -1.36; H 0.73 2.13 -2.69; H -1.04 -3.40 -0.24; O 3.21 1.10 1.26; O 1.87 3.11 0.14; O -3.02 -1.65 1.34; O 1.73 -3.27 0.06; C -1.90 -3.12 -0.86; Si 3.16 2.12 -0.01; C -0.30 2.38 -2.97; C 0.55 -2.83 2.61; H 0.38 -2.78 -2.73; C -3.78 0.82 -0.67; C -1.82 2.48 2.46"}}, "cell 2": {"energy_above_the_free_gas_eV": {"r²SCAN+rVV10": -0.13, "rev-vdW-DF2": -0.1, "PBE0-D3(BJ)": -0.15, "r²SCAN": 0.2}, "r²SCAN+rVV10": {"zero-point_energy_above_the_free_gas's_eV": 0.01, "gas's_wavenumbers_per_cm": [30, 50, 60], "nearest_contacts_Å": "Xe···H 2.94, Xe···H 3.14, Xe···H 3.14, Xe···H 3.17, Xe···H 3.21, Xe···H 3.22", "gas's_Bader_charge": 0.03, "from_its_centre_to_the_untouched_film's_nearest_atom_Å": 2.01, "film's_largest_move_Å": "H 1.24", "film's_strain_energy_eV": 0.17, "film's_bonds_changed": "none", "film's_atoms_within_4_Å_of_that_centre": "H -0.45 -1.62 -2.41; H 2.04 -1.40 1.93; H 0.37 3.09 0.41; H -3.03 -0.91 -0.02; H -1.13 2.96 -0.51; H 3.04 -0.86 -0.62; H 1.48 -2.67 -1.09; H 2.85 2.07 0.32; O 0.00 0.85 3.49; C -0.24 3.58 -0.35; H -2.96 0.84 2.05; C 2.19 -0.85 2.86; H 2.63 0.12 2.61; C -1.36 -1.68 -3.01; H -1.55 -0.68 -3.41; H 0.34 3.60 -1.28; O 0.14 -3.49 1.64; H 0.02 -3.65 -1.26; O -0.49 -1.74 3.45; C -3.63 -1.11 -0.92; Si 0.63 -0.63 3.81; C 1.08 -3.68 -0.99; O 1.87 -0.12 -3.51"}}, "cell 3": {"energy_above_the_free_gas_eV": {"r²SCAN+rVV10": -0.28, "rev-vdW-DF2": -0.28, "PBE0-D3(BJ)": -0.31, "r²SCAN": 0.01}, "r²SCAN+rVV10": {"zero-point_energy_above_the_free_gas's_eV": 0.01, "gas's_wavenumbers_per_cm": [30, 40, 50], "nearest_contacts_Å": "Xe···H 3.07, Xe···H 3.12, Xe···H 3.17, Xe···H 3.19, Xe···H 3.20, Xe···H 3.26", "gas's_Bader_charge": 0.03, "from_its_centre_to_the_untouched_film's_nearest_atom_Å": 2.68, "film's_largest_move_Å": "H 0.65", "film's_strain_energy_eV": 0.04, "film's_bonds_changed": "none", "film's_atoms_within_4_Å_of_that_centre": "H 0.02 2.62 1.60; H 1.62 -2.29 1.38; H 1.81 -1.37 -2.21; H -0.44 2.32 -2.14; H -2.81 -1.39 0.61; H 3.08 0.60 0.87; H -0.87 0.39 3.14; O -2.61 0.02 -2.37; H 0.78 -3.49 0.37; H 3.18 1.29 -1.25; H 1.70 2.63 2.14; C 1.71 -3.27 0.91; H -3.66 1.24 0.31; H -0.54 -3.46 -1.67; C 0.82 3.26 1.98; C -1.13 2.40 -2.99"}}, "cell 4": {"energy_above_the_free_gas_eV": {"r²SCAN+rVV10": -0.21, "rev-vdW-DF2": -0.17, "PBE0-D3(BJ)": -0.24, "r²SCAN": 0.07}, "r²SCAN+rVV10": {"zero-point_energy_above_the_free_gas's_eV": 0.01, "gas's_wavenumbers_per_cm": [30, 40, 50], "nearest_contacts_Å": "Xe···H 3.03, Xe···H 3.05, Xe···H 3.23, Xe···H 3.35, Xe···H 3.35, Xe···H 3.37", "gas's_Bader_charge": 0.03, "from_its_centre_to_the_untouched_film's_nearest_atom_Å": 1.97, "film's_largest_move_Å": "H 2.29", "film's_strain_energy_eV": 0.09, "film's_bonds_changed": "none", "film's_atoms_within_4_Å_of_that_centre": "H -1.78 -1.10 2.19; H -1.11 1.96 -2.05; H 2.03 -2.51 -0.05; H -1.18 2.60 1.74; H 2.75 1.83 0.51; H 3.28 0.55 -0.58; H 0.57 -3.31 -0.67; H -0.49 -0.25 3.54; H -2.54 0.99 -2.43; O -2.63 -2.51 -0.51; C 3.29 1.63 -0.42; O 1.91 1.44 -2.91; C 1.64 -3.44 -0.50; C -2.07 1.97 -2.57; H 2.85 -1.48 -2.14; C -2.73 -1.65 2.22"}}, "cell 5": {"energy_above_the_free_gas_eV": {"r²SCAN+rVV10": -0.18, "rev-vdW-DF2": -0.07, "PBE0-D3(BJ)": -0.19, "r²SCAN": 0.15}, "r²SCAN+rVV10": {"zero-point_energy_above_the_free_gas's_eV": 0.01, "gas's_wavenumbers_per_cm": [40, 50, 60], "nearest_contacts_Å": "Xe···H 3.19, Xe···H 3.24, Xe···H 3.25, Xe···H 3.25, Xe···H 3.29, Xe···H 3.30", "gas's_Bader_charge": 0.03, "from_its_centre_to_the_untouched_film's_nearest_atom_Å": 1.34, "film's_largest_move_Å": "H 3.32", "film's_strain_energy_eV": 0.14, "film's_bonds_changed": "none", "film's_atoms_within_4_Å_of_that_centre": "H -1.29 1.52 2.49; H 2.93 -0.77 1.16; H 1.52 2.64 -1.12; H -0.96 3.10 -0.22; H 2.81 1.46 -0.88; H -2.74 -0.99 1.56; H 1.65 -2.84 -0.66; O -0.96 -0.12 -3.27; H -1.63 -2.17 2.25; O 0.78 -0.73 3.38; O -1.51 -3.26 -0.50; C 2.51 2.34 -1.46; O -3.23 -0.26 -1.93; H 0.88 -2.91 -2.26; C -2.63 -2.05 1.83; C -0.70 1.75 3.39; H 0.15 2.37 3.10; O 1.59 0.65 -3.53; C 1.17 -3.51 -1.39; O 1.16 -3.08 2.27"}}}, "run_times": ["r²SCAN+rVV10 relaxation and vibrations of the free gas, in VASP (1 atoms): 48 s on 16 vCPUs (AMD EPYC).", "single points in r²SCAN+rVV10, then rev-vdW-DF2, then r²SCAN, then PBE0-D3(BJ), in VASP, 16 runs (1 to 144 atoms): 169 to 1,636 s each on 16 vCPUs (AMD EPYC, Intel Xeon).", "r²SCAN+rVV10 relaxation of the film alone, in VASP, 14 runs (143 atoms): 229 to 897 s each on 16 vCPUs (AMD EPYC, Intel Xeon).", "the search for sites and paths with the learned potential PET-MAD-S 1.6, 5 runs (144 atoms): 2,575 to 10,603 s each on 16 vCPUs (AMD EPYC).", "r²SCAN+rVV10 relaxation of the gas at a site, in VASP, 18 runs (144 atoms): 205 to 952 s each on 16 vCPUs (AMD EPYC, Intel Xeon).", "r²SCAN+rVV10 search for the saddle at a top, in VASP, 29 runs (144 atoms): 536 to 2,773 s each on 16 vCPUs (AMD EPYC, Intel Xeon).", "r²SCAN+rVV10 second search for a saddle, with the electrons converged to 1e-7 eV, in VASP, 10 runs (144 atoms): 397 to 1,410 s each on 16 vCPUs (AMD EPYC, Intel Xeon).", "r²SCAN+rVV10 relaxations from both sides of the highest top, in VASP, 5 runs (144 atoms): 886 to 3,517 s each on 16 vCPUs (AMD EPYC, Intel Xeon).", "single points in r²SCAN+rVV10, in VASP, 10 runs (143 atoms): 245 to 382 s each on 16 vCPUs (AMD EPYC, Intel Xeon).", "r²SCAN+rVV10 vibrations of the gas in the held film, in VASP, 10 runs (144 atoms): 371 to 719 s each on 16 vCPUs (AMD EPYC, Intel Xeon)."]}